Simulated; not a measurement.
{"formula": "Ca6ZrS8", "space_group": "Fm-3m", "property": "electric field gradients and quadrupole couplings", "method": {"name": "r²SCAN", "program": "dft", "known_error": "In our tests on 74 crystals, 83 quadrupole couplings of various elements lay typically 10% from the measured ones, and within 25% four times in five, though small ones can be far off."}, "notes": ["The gradients are for atoms at rest. Vzz is the tensor's principal value of largest size. A coupling is the size of eQVzz/h, for the isotope's tabulated quadrupole moment Q (Stone, IAEA, INDC(NDS)-0833, 2021). A site's number counts its element's sites in the structure's order.", "The remaining notes are on the crystal's structure and ground state.", "The gap in r²SCAN is typically 20 to 30% too narrow, by our tests."], "values": {"sites": {"Ca": {"Vzz_1e21_V_per_m2": 0.75, "asymmetry": 0.31, "isotope": "43Ca", "quadrupole_coupling_size_MHz": 0.736, "highest_NQR_line_MHz": 0.156}, "Zr": {"Vzz_1e21_V_per_m2": 0.0}, "S1": {"Vzz_1e21_V_per_m2": 0.0}, "S2": {"Vzz_1e21_V_per_m2": 0.68, "asymmetry": 0.0, "Vzz_axis": "along ⟨100⟩ (towards a neighbouring Zr)", "isotope": "33S", "quadrupole_coupling_size_MHz": 1.15, "highest_NQR_line_MHz": 0.573}}}, "structure": {"cell": {"a": 11.311}, "sites": [["Ca", "24d", 0, 0.25, 0.25], ["Zr", "4a", 0, 0, 0], ["S", "8c", 0.25, 0.25, 0.25], ["S", "24e", 0.2299, 0, 0]], "relaxed_in": "r²SCAN", "starting_structure": "a calculated one, made by putting other elements into a structure from the Materials Project or the Crystallography Open Database and relaxing it with the learned potential PET-OMat"}, "ground_state": {"method": "r²SCAN", "program": "dft", "energy_above_hull_meV_per_atom": 0, "magnetic_order": "none"}, "notes_on_the_results": {"notes": ["By Löwdin's projections, S2's p orbital along the axis of Vzz holds 1.61 electrons, and the two across it 1.64 each on average. These counts move charge from anions to cations, so they compare only between sites with like neighbours, and to about 0.03 electron. In our tests an imbalance of under 0.2 electron followed the gradient poorly."]}, "run_times": {"this_property": ["r²SCAN single point with electric field gradients (15 atoms, 5×5×5 k-mesh): 9 s on 4 vCPUs (AMD EPYC).", "r²SCAN single point (15 atoms, 5×5×5 k-mesh): 9 s on 4 vCPUs (AMD EPYC).", "Together these used 72 vCPU-seconds."]}}